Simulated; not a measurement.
{"series": "on several surfaces: Zr(NEtMe)₄ dissociates at its bond to NEtMe", "what_changes": "the surface", "about": "These values are gathered from the members' own records, and the series may have further members that aren't given here. A pair of members is compared in the methods that have both. The methods disagree on it if two put it in opposite orders, each by more than any stated margin, and it's otherwise too close to tell if one is within that margin. Signs are counted likewise. A percentage is null where the mean size is within the margin. Agreement between methods doesn't show that they're right.", "quantities": [{"quantity": "the barrier from the lowest earlier minimum on the surface to the saddle, in eV", "methods_and_checks": ["Plane-wave PAW DFT on slabs in VASP 6.6.1, with no zero-point terms. A learned potential proposed the structures, r²SCAN+rVV10 converged them, and any other method is a single point on those. This sort of step missed our check against measurements. Against 2 measured activation energies of water's and methanol's sticking on Si(001), with zero-point terms added, r²SCAN+rVV10 was off by 0.45 eV on average (123% of their mean size), and too low in each. On the same structures the error was 0.27 eV (74%) in HSE06-D3(BJ), 0.33 eV (92%) in rev-vdW-DF2, 0.15 eV (40%) in RPBE. An apparent activation energy of sticking is only a rough measure of the saddle's energy from the gas. No precursor was checked. These checks, and any counts of repeated searches, are from calculations in our DFT code, another code. On our DFT code's structures for 81 cases, VASP's barriers and energies differed from that code's by a mean 0.016 eV in r²SCAN+rVV10 (1.4% of their mean size), by 0.009 eV or less in HSE06-D3(BJ) and RPBE (under 1%), and by 0.031 eV in rev-vdW-DF2 (3%). In the 38 quickest of 64 cases that were repeated whole, r²SCAN+rVV10's values differed by a median 0.013 eV (1%). But three of those searches ended with another path or site, and had values up to fourfold, or 1.5 eV, apart. RPBE has no dispersion term, so can put a state that dispersion binds, as it does a large adsorbed molecule, far too high. The methods' agreement is therefore also counted without it."], "members": [{"member": "bare Si(100), with buckled dimers (p(2×2))", "note": "Its own record lists a doubt.", "r²SCAN+rVV10": 0.44, "HSE06-D3(BJ)": 0.37, "rev-vdW-DF2": 0.47, "RPBE": 0.48}, {"member": "bare α-Al₂O₃(0001)", "r²SCAN+rVV10": 0.72, "HSE06-D3(BJ)": 0.75, "rev-vdW-DF2": 0.67, "RPBE": 0.59}], "agreement": {"margin": 0.03, "all methods but RPBE": {"on_each_member's_sign": {"agree": 2, "disagree": 0}, "on_each_pair's_order": {"agree": 1, "disagree": 0}}, "all methods": {"on_each_member's_sign": {"agree": 2, "disagree": 0}, "on_each_pair's_order": {"agree": 1, "disagree": 0}}, "HSE06-D3(BJ) against r²SCAN+rVV10": {"on_each_member's_sign": {"agree": 2, "disagree": 0}, "on_each_pair's_order": {"agree": 1, "disagree": 0}, "mean_difference": -0.02, "mean_absolute_difference_as_percent_of_the_mean_size": 8.6, "mean_absolute_difference_in_changes_between_members_as_percent_of_their_mean_size": 35.7}, "rev-vdW-DF2 against r²SCAN+rVV10": {"on_each_member's_sign": {"agree": 2, "disagree": 0}, "on_each_pair's_order": {"agree": 1, "disagree": 0}, "mean_difference": -0.01, "mean_absolute_difference_as_percent_of_the_mean_size": 6.9, "mean_absolute_difference_in_changes_between_members_as_percent_of_their_mean_size": 28.6}, "RPBE against r²SCAN+rVV10": {"on_each_member's_sign": {"agree": 2, "disagree": 0}, "on_each_pair's_order": {"agree": 1, "disagree": 0}, "mean_difference": -0.045, "mean_absolute_difference_as_percent_of_the_mean_size": 14.7, "mean_absolute_difference_in_changes_between_members_as_percent_of_their_mean_size": 60.7}}}, {"quantity": "the largest rise on the whole way from the reactants to the products, any desorption included, in eV", "methods_and_checks": ["Plane-wave PAW DFT on slabs in VASP 6.6.1, with no zero-point terms. A learned potential proposed the structures, r²SCAN+rVV10 converged them, and any other method is a single point on those. This sort of step missed our check against measurements. Against 2 measured activation energies of water's and methanol's sticking on Si(001), with zero-point terms added, r²SCAN+rVV10 was off by 0.45 eV on average (123% of their mean size), and too low in each. On the same structures the error was 0.27 eV (74%) in HSE06-D3(BJ), 0.33 eV (92%) in rev-vdW-DF2, 0.15 eV (40%) in RPBE. An apparent activation energy of sticking is only a rough measure of the saddle's energy from the gas. No precursor was checked. These checks, and any counts of repeated searches, are from calculations in our DFT code, another code. On our DFT code's structures for 81 cases, VASP's barriers and energies differed from that code's by a mean 0.016 eV in r²SCAN+rVV10 (1.4% of their mean size), by 0.009 eV or less in HSE06-D3(BJ) and RPBE (under 1%), and by 0.031 eV in rev-vdW-DF2 (3%). In the 38 quickest of 64 cases that were repeated whole, r²SCAN+rVV10's values differed by a median 0.013 eV (1%). But three of those searches ended with another path or site, and had values up to fourfold, or 1.5 eV, apart. RPBE has no dispersion term, so can put a state that dispersion binds, as it does a large adsorbed molecule, far too high. The methods' agreement is therefore also counted without it."], "members": [{"member": "bare Si(100), with buckled dimers (p(2×2))", "note": "Its own record lists a doubt.", "r²SCAN+rVV10": 0.44, "HSE06-D3(BJ)": 0.37, "rev-vdW-DF2": 0.47, "RPBE": 0.48}, {"member": "bare α-Al₂O₃(0001)", "r²SCAN+rVV10": 0.72, "HSE06-D3(BJ)": 0.75, "rev-vdW-DF2": 0.67, "RPBE": 0.59}], "agreement": {"margin": 0.03, "all methods but RPBE": {"on_each_member's_sign": {"agree": 2, "disagree": 0}, "on_each_pair's_order": {"agree": 1, "disagree": 0}}, "all methods": {"on_each_member's_sign": {"agree": 2, "disagree": 0}, "on_each_pair's_order": {"agree": 1, "disagree": 0}}, "HSE06-D3(BJ) against r²SCAN+rVV10": {"on_each_member's_sign": {"agree": 2, "disagree": 0}, "on_each_pair's_order": {"agree": 1, "disagree": 0}, "mean_difference": -0.02, "mean_absolute_difference_as_percent_of_the_mean_size": 8.6, "mean_absolute_difference_in_changes_between_members_as_percent_of_their_mean_size": 35.7}, "rev-vdW-DF2 against r²SCAN+rVV10": {"on_each_member's_sign": {"agree": 2, "disagree": 0}, "on_each_pair's_order": {"agree": 1, "disagree": 0}, "mean_difference": -0.01, "mean_absolute_difference_as_percent_of_the_mean_size": 6.9, "mean_absolute_difference_in_changes_between_members_as_percent_of_their_mean_size": 28.6}, "RPBE against r²SCAN+rVV10": {"on_each_member's_sign": {"agree": 2, "disagree": 0}, "on_each_pair's_order": {"agree": 1, "disagree": 0}, "mean_difference": -0.045, "mean_absolute_difference_as_percent_of_the_mean_size": 14.7, "mean_absolute_difference_in_changes_between_members_as_percent_of_their_mean_size": 60.7}}}, {"quantity": "the saddle's energy from the gas, in eV", "methods_and_checks": ["Plane-wave PAW DFT on slabs in VASP 6.6.1, with no zero-point terms. A learned potential proposed the structures, r²SCAN+rVV10 converged them, and any other method is a single point on those. This sort of step missed our check against measurements. Against 2 measured activation energies of water's and methanol's sticking on Si(001), with zero-point terms added, r²SCAN+rVV10 was off by 0.45 eV on average (123% of their mean size), and too low in each. On the same structures the error was 0.27 eV (74%) in HSE06-D3(BJ), 0.33 eV (92%) in rev-vdW-DF2, 0.15 eV (40%) in RPBE. An apparent activation energy of sticking is only a rough measure of the saddle's energy from the gas. No precursor was checked. These checks, and any counts of repeated searches, are from calculations in our DFT code, another code. On our DFT code's structures for 81 cases, VASP's barriers and energies differed from that code's by a mean 0.016 eV in r²SCAN+rVV10 (1.4% of their mean size), by 0.009 eV or less in HSE06-D3(BJ) and RPBE (under 1%), and by 0.031 eV in rev-vdW-DF2 (3%). In the 38 quickest of 64 cases that were repeated whole, r²SCAN+rVV10's values differed by a median 0.013 eV (1%). But three of those searches ended with another path or site, and had values up to fourfold, or 1.5 eV, apart. RPBE has no dispersion term, so can put a state that dispersion binds, as it does a large adsorbed molecule, far too high. The methods' agreement is therefore also counted without it."], "members": [{"member": "bare Si(100), with buckled dimers (p(2×2))", "note": "Its own record lists a doubt.", "r²SCAN+rVV10": -3.9, "HSE06-D3(BJ)": -4.13, "rev-vdW-DF2": -3.51, "RPBE": -0.74}, {"member": "bare α-Al₂O₃(0001)", "r²SCAN+rVV10": -5.83, "HSE06-D3(BJ)": -6.07, "rev-vdW-DF2": -5.31, "RPBE": -1.97}], "agreement": {"margin": 0.03, "all methods but RPBE": {"on_each_member's_sign": {"agree": 2, "disagree": 0}, "on_each_pair's_order": {"agree": 1, "disagree": 0}}, "all methods": {"on_each_member's_sign": {"agree": 2, "disagree": 0}, "on_each_pair's_order": {"agree": 1, "disagree": 0}}, "HSE06-D3(BJ) against r²SCAN+rVV10": {"on_each_member's_sign": {"agree": 2, "disagree": 0}, "on_each_pair's_order": {"agree": 1, "disagree": 0}, "mean_difference": -0.235, "mean_absolute_difference_as_percent_of_the_mean_size": 4.8, "mean_absolute_difference_in_changes_between_members_as_percent_of_their_mean_size": 0.5}, "rev-vdW-DF2 against r²SCAN+rVV10": {"on_each_member's_sign": {"agree": 2, "disagree": 0}, "on_each_pair's_order": {"agree": 1, "disagree": 0}, "mean_difference": 0.455, "mean_absolute_difference_as_percent_of_the_mean_size": 9.4, "mean_absolute_difference_in_changes_between_members_as_percent_of_their_mean_size": 6.7}, "RPBE against r²SCAN+rVV10": {"on_each_member's_sign": {"agree": 2, "disagree": 0}, "on_each_pair's_order": {"agree": 1, "disagree": 0}, "mean_difference": 3.51, "mean_absolute_difference_as_percent_of_the_mean_size": 72.1, "mean_absolute_difference_in_changes_between_members_as_percent_of_their_mean_size": 36.3}}}, {"quantity": "the adsorption energy, in eV", "methods_and_checks": ["Plane-wave PAW DFT on slabs in VASP 6.6.1, with no zero-point terms. A learned potential proposed the structures, r²SCAN+rVV10 converged them, and any other method is a single point on those. This sort of step missed our check against measurements. Against 2 measured activation energies of water's and methanol's sticking on Si(001), with zero-point terms added, r²SCAN+rVV10 was off by 0.45 eV on average (123% of their mean size), and too low in each. On the same structures the error was 0.27 eV (74%) in HSE06-D3(BJ), 0.33 eV (92%) in rev-vdW-DF2, 0.15 eV (40%) in RPBE. An apparent activation energy of sticking is only a rough measure of the saddle's energy from the gas. No precursor was checked. These checks, and any counts of repeated searches, are from calculations in our DFT code, another code. On our DFT code's structures for 81 cases, VASP's barriers and energies differed from that code's by a mean 0.016 eV in r²SCAN+rVV10 (1.4% of their mean size), by 0.009 eV or less in HSE06-D3(BJ) and RPBE (under 1%), and by 0.031 eV in rev-vdW-DF2 (3%). In the 38 quickest of 64 cases that were repeated whole, r²SCAN+rVV10's values differed by a median 0.013 eV (1%). But three of those searches ended with another path or site, and had values up to fourfold, or 1.5 eV, apart. RPBE has no dispersion term, so can put a state that dispersion binds, as it does a large adsorbed molecule, far too high. The methods' agreement is therefore also counted without it."], "members": [{"member": "bare Si(100), with buckled dimers (p(2×2))", "note": "Its own record lists a doubt.", "r²SCAN+rVV10": -4.34, "HSE06-D3(BJ)": -4.5, "rev-vdW-DF2": -3.98, "RPBE": -1.22}, {"member": "bare α-Al₂O₃(0001)", "r²SCAN+rVV10": -6.55, "HSE06-D3(BJ)": -6.81, "rev-vdW-DF2": -5.98, "RPBE": -2.56}], "agreement": {"margin": 0.03, "all methods but RPBE": {"on_each_member's_sign": {"agree": 2, "disagree": 0}, "on_each_pair's_order": {"agree": 1, "disagree": 0}}, "all methods": {"on_each_member's_sign": {"agree": 2, "disagree": 0}, "on_each_pair's_order": {"agree": 1, "disagree": 0}}, "HSE06-D3(BJ) against r²SCAN+rVV10": {"on_each_member's_sign": {"agree": 2, "disagree": 0}, "on_each_pair's_order": {"agree": 1, "disagree": 0}, "mean_difference": -0.21, "mean_absolute_difference_as_percent_of_the_mean_size": 3.9, "mean_absolute_difference_in_changes_between_members_as_percent_of_their_mean_size": 4.5}, "rev-vdW-DF2 against r²SCAN+rVV10": {"on_each_member's_sign": {"agree": 2, "disagree": 0}, "on_each_pair's_order": {"agree": 1, "disagree": 0}, "mean_difference": 0.465, "mean_absolute_difference_as_percent_of_the_mean_size": 8.5, "mean_absolute_difference_in_changes_between_members_as_percent_of_their_mean_size": 9.5}, "RPBE against r²SCAN+rVV10": {"on_each_member's_sign": {"agree": 2, "disagree": 0}, "on_each_pair's_order": {"agree": 1, "disagree": 0}, "mean_difference": 3.55, "mean_absolute_difference_as_percent_of_the_mean_size": 65.3, "mean_absolute_difference_in_changes_between_members_as_percent_of_their_mean_size": 39.4}}}, {"quantity": "the reaction energy, in eV", "methods_and_checks": ["Plane-wave PAW DFT on slabs in VASP 6.6.1, with no zero-point terms. A learned potential proposed the structures, r²SCAN+rVV10 converged them, and any other method is a single point on those. This sort of step missed our check against measurements. Against 2 measured activation energies of water's and methanol's sticking on Si(001), with zero-point terms added, r²SCAN+rVV10 was off by 0.45 eV on average (123% of their mean size), and too low in each. On the same structures the error was 0.27 eV (74%) in HSE06-D3(BJ), 0.33 eV (92%) in rev-vdW-DF2, 0.15 eV (40%) in RPBE. An apparent activation energy of sticking is only a rough measure of the saddle's energy from the gas. No precursor was checked. These checks, and any counts of repeated searches, are from calculations in our DFT code, another code. On our DFT code's structures for 81 cases, VASP's barriers and energies differed from that code's by a mean 0.016 eV in r²SCAN+rVV10 (1.4% of their mean size), by 0.009 eV or less in HSE06-D3(BJ) and RPBE (under 1%), and by 0.031 eV in rev-vdW-DF2 (3%). In the 38 quickest of 64 cases that were repeated whole, r²SCAN+rVV10's values differed by a median 0.013 eV (1%). But three of those searches ended with another path or site, and had values up to fourfold, or 1.5 eV, apart. RPBE has no dispersion term, so can put a state that dispersion binds, as it does a large adsorbed molecule, far too high. The methods' agreement is therefore also counted without it."], "members": [{"member": "bare Si(100), with buckled dimers (p(2×2))", "note": "Its own record lists a doubt.", "r²SCAN+rVV10": -5.31, "HSE06-D3(BJ)": -5.52, "rev-vdW-DF2": -4.82, "RPBE": -1.86}, {"member": "bare α-Al₂O₃(0001)", "r²SCAN+rVV10": -6.35, "HSE06-D3(BJ)": -6.79, "rev-vdW-DF2": -5.9, "RPBE": -2.97}], "agreement": {"margin": 0.03, "all methods but RPBE": {"on_each_member's_sign": {"agree": 2, "disagree": 0}, "on_each_pair's_order": {"agree": 1, "disagree": 0}}, "all methods": {"on_each_member's_sign": {"agree": 2, "disagree": 0}, "on_each_pair's_order": {"agree": 1, "disagree": 0}}, "HSE06-D3(BJ) against r²SCAN+rVV10": {"on_each_member's_sign": {"agree": 2, "disagree": 0}, "on_each_pair's_order": {"agree": 1, "disagree": 0}, "mean_difference": -0.325, "mean_absolute_difference_as_percent_of_the_mean_size": 5.6, "mean_absolute_difference_in_changes_between_members_as_percent_of_their_mean_size": 22.1}, "rev-vdW-DF2 against r²SCAN+rVV10": {"on_each_member's_sign": {"agree": 2, "disagree": 0}, "on_each_pair's_order": {"agree": 1, "disagree": 0}, "mean_difference": 0.47, "mean_absolute_difference_as_percent_of_the_mean_size": 8.1, "mean_absolute_difference_in_changes_between_members_as_percent_of_their_mean_size": 3.8}, "RPBE against r²SCAN+rVV10": {"on_each_member's_sign": {"agree": 2, "disagree": 0}, "on_each_pair's_order": {"agree": 1, "disagree": 0}, "mean_difference": 3.41, "mean_absolute_difference_as_percent_of_the_mean_size": 58.6, "mean_absolute_difference_in_changes_between_members_as_percent_of_their_mean_size": 6.7}}}]}